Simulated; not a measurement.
{"formula": "Na2SbF6", "space_group": "P4_2/mnm", "property": "effective masses", "method": {"name": "r²SCAN without spin–orbit coupling or phonons, as the bare bands' conductivity masses, averaged over each edge's carriers at 300 K", "program": "The DFT code and BoltzTraP2 26.3.1"}, "notes": ["A carrier's mass is the harmonic mean over directions.", "The distance to the next band is the least at one k-point, among the states within 0.1 eV of the edge.", "The masses are averaged over magnetic domains.", "The moments are held in their order, which a real crystal may have lost at 300 K. Another order, even of nearly the same energy, can halve or double a heavy mass.", "The remaining notes are on the crystal's structure and ground state.", "r²SCAN can choose the wrong magnetic order, or give one to a crystal that really has none."], "caution": "Some of these results are doubtful; see the notes after them.", "values": {"electron_mass_mₑ": 5.0, "electron_masses_by_direction_mₑ": {"in the ab plane": 5.2, "along c": 4.7}, "electron_density_of_states_mass_mₑ": 5.7, "effective_density_of_conduction_states_at_300_K_per_cm3": 3.4e+20, "distance_to_the_next_conduction_band_of_its_spin_eV": 0.0, "hole_mass_mₑ": 6.4, "hole_masses_by_direction_mₑ": {"in the ab plane": 5.7, "along c": 8.4}, "hole_density_of_states_mass_mₑ": 8.3, "effective_density_of_valence_states_at_300_K_per_cm3": 6e+20, "distance_to_the_next_valence_band_of_its_spin_eV": 0.0}, "structure": {"cell": {"a": 5.096, "c": 10.254}, "sites": [["Na", "4e", 0, 0, 0.3356], ["Sb", "2a", 0, 0, 0], ["F", "4f", 0.2833, 0.2833, 0], ["F", "8j", 0.3123, 0.3123, 0.3508]], "relaxed_in": "r²SCAN", "starting_structure": "a calculated one from the Alexandria database"}, "ground_state": {"method": "r²SCAN", "program": "dft", "energy_above_hull_meV_per_atom": 104, "magnetic_order": "antiferromagnetic"}, "notes_on_the_results": {"notes": ["HSE06 puts a band edge in another valley, so the masses may differ from these.", "The gap of these bands, 0.51 eV, is well under HSE06's, 1.40, so their edges may be other states than the real ones, or have other shapes.", "The magnetic cell is twice as large as the crystal's primitive cell. That folds the bands, so the next band can be the same one, brought from another wavevector.", "The remaining notes are on the crystal's structure and ground state.", "Where a spin is spread over several atoms, as here, the gap in r²SCAN was typically about half of HSE06's in our tests.", "By the formula's charges, its Sb has a partly filled s shell, so in the real crystal those ions may split into two valences, and have no moments. In our tests the lowest forms of BaBiO₃, SrBiO₃ and BiO₂ had two Bi sites and no moments."], "on_the_method": {"known_error": "We have no test on magnets or on bands as narrow as its electrons' and holes', whose masses depend strongly on the functional, and whose real carriers often hop as small polarons."}}, "run_times": {"this_property": ["r²SCAN single point with band energies, 5 runs (36 atoms, 192 k-points, spin-polarised): from 23 s (bands at 26 k-points) to 76 s (bands at 320 k-points) on 16 vCPUs (AMD EPYC), summing to 4.8 min.", "BoltzTraP2, band interpolation and Boltzmann transport (36 atoms, 8 bands, 323 irreducible k-points): 3 s on 4 vCPUs (AMD EPYC).", "Together these used 77 vCPU-minutes."]}}